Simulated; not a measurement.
{"formula": "Sc5ZrNi6", "space_group": "Cmmm", "property": "optical response and colour of a metal", "method": {"name": "r²SCAN", "program": "dft", "known_error": "In our tests on 21 metals, its reflectance near 633 nm missed the measured one by 4 percentage points in the median, but by 19 to 28 in copper, TiN and AuAl₂, and in an earlier test by 38 in VN."}, "notes": ["The spectrum is that of independent particles, without local fields or spin–orbit coupling. The free electrons' damping isn't calculated, but taken as 0.1 eV. The transitions between bands are smeared by 0.1 eV, and their lifetimes, which would smooth peaks and dips, are left out.", "A reflectance is a flat surface's at normal incidence, and the colour is that of its mirror reflection in daylight. They and ε are means over polarisations. The film is free-standing and has that mean ε, and the sunlight is AM1.5G. The sphere is far smaller than the wavelength, and a value for a range is a mean over photon energy. The dip is the lowest clear local minimum from 390 to 750 nm, and its place is only rough.", "The lowest plasmon is taken as the first energy at which ε₁ rises through zero with an ε₂ under 2, or under 5 if that zero is sharp. The strongest peak of energy loss can lie far higher. Over 8 eV ε₁ often grazes zero, so the plasmon can be many eV wide, and another zero could have counted. Its energy hasn't been tested against measurement."], "structure": {"cell": {"a": 4.464, "b": 13.403, "c": 6.319}, "sites": [["Sc", "2a", 0, 0, 0], ["Sc", "4i", 0, 0.3331, 0], ["Sc", "4j", 0, 0.3307, 0.5], ["Zr", "2d", 0, 0, 0.5], ["Ni", "4l", 0, 0.5, 0.2608], ["Ni", "8n", 0, 0.163, 0.2502]], "relaxed_in": "r²SCAN", "starting_structure": "a calculated one from the Alexandria database"}, "values": {"unscreened_plasma_energy_of_free_electrons_eV": 5.56, "least_unscreened_plasma_energy_over_polarisations_eV": 5.33, "polarisation_of_plasmon_and_onset": "none, as they are those of the mean ε", "lowest_plasmon_eV": 13.4, "interband_onset_eV": null, "reflectance_percent": {"450 nm": 38, "550 nm": 35, "633 nm": 38, "650 nm": 39}, "permittivity_at_633_nm": {"ε1": 0.42, "ε2": 8.2}, "dip_in_reflectance": {"wavelength_nm": 560, "reflectance_percent": 35}, "interband_ε2": {"0.5 eV": 20, "0.75 eV": 15, "1 eV": 17, "1.25 eV": 11, "1.5 eV": 7.7, "2 eV": 7.9, "3 eV": 12, "5 eV": 11}, "colour_CIELAB": {"L*": 67, "a*": 2, "b*": -2, "C*": 3}, "sunlight_absorbed_by_an_opaque_piece_percent": 42, "daylight_through_a_10_nm_film_percent": 43, "width_of_hyperbolic_range_eV": 0.0, "absorption_of_a_small_sphere_in_water_um2_per_um3": {"400 to 700 nm": 19, "700 to 1350 nm": 9.7}, "mean_interband_ε2_from_800_to_2500_nm": 13}, "ground_state": {"method": "r²SCAN", "program": "dft", "energy_above_hull_meV_per_atom": 16, "magnetic_order": "none"}, "notes_on_the_results": {"notes": ["The free electrons' plasma energy is 5.56 eV (5.7 along a, 5.3 along b and 5.6 along c). The mean ε₁ first rises through zero at 1.93 eV, but with an ε₂ of 8.0 that is too damped to count as a plasmon. The lowest zero that is sharp, or has little loss, is the plasmon at 13.40 eV.", "Up to 8 eV, the mean ε₂ of the transitions between bands has local peaks of 14 at 3.6 eV and 5.4 at 7.2 eV. It is already over 1 at 0.3 eV, the lowest energy that is looked at, so no onset is given. A clear window, in which it stays under 1 just above the plasmon, is looked for only where the plasmon lies under 5 eV.", "Between 0.5 and 5 eV, a small sphere of it in water absorbs with its most prominent peak at 1.77 eV, where its cross-section for each volume is 24 μm² per μm³ and ε is −2.5 + 7.6i for the polarisation that absorbs most. By 5 eV that cross-section has risen further, to 48. The sphere's plasmon needs ε₁ near −3.5 and a small ε₂."]}, "run_times": {"this_property": ["r²SCAN single point with independent-particle optics (12 atoms, 320 k-points, 80-point k-mesh for the optics, 209 bands, k·p interpolation between the k-points): 2.6 min on 4 vCPUs (AMD EPYC)."]}}